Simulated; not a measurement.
{"formula": "Sc5Mg4Co2", "space_group": "Pbam", "property": "magnetic ground state among collinear orders", "method": {"name": "r²SCAN", "program": "dft", "known_error": "On metals of V to Ni other than oxides and halides in our tests, it told rightly whether a magnet has a net moment or is an antiferromagnet in 82 of 96, made strong magnets' net moments 14% too large on average, and gave moments to 13 of 22 that have no magnetic order. Its competing phases and elements may have used any of our builds. Put on one zero, their energies agreed within 0.13 meV per atom in nine of ten, but about one magnetic run in fifty ended in another state."}, "notes": ["The moments are spins alone, and a site's is that within a sphere whose radius is about 0.4 of its atom's shortest bond.", "A label such as Sc2 counts that element's sites, in the structure's order.", "r²SCAN puts the magnetic metals Cr, Fe and Co too low in energy beside many of their compounds, so one that has been made can seem unstable, most of all where that element is among its competing phases.", "Plain r²SCAN's moments in the antiferromagnetic metals that we tested were about right where the measured ones are large, but 1 to 2 μB too high where those are about 2 μB or less. Plain r²SCAN also gives moments, small or large, to many metals that have no magnetic order."], "caution": "Some of these results are doubtful; see the notes after them.", "structure": {"cell": {"a": 7.676, "b": 17.889, "c": 3.287}, "sites": [["Sc", "2a", 0, 0, 0], ["Sc", "4g", 0.1485, 0.4007, 0], ["Sc", "4g", 0.2034, 0.719, 0], ["Mg", "4h", 0.0292, 0.848, 0.5], ["Mg", "4h", 0.1794, 0.5615, 0.5], ["Co", "4h", 0.0744, 0.297, 0.5]], "relaxed_in": "r²SCAN", "starting_structure": "a calculated one from the Alexandria database"}, "values": {"magnetic_order": "antiferromagnetic", "kind_of_order_is_decided_in_this_method": true, "net_moment_μB_per_formula_unit": 0.0, "site_moments_μB": {"Sc2": [0.16, -0.16], "Sc3": [0.19, -0.19], "Co": [1.13, -1.13]}, "list_of_orders": [{"order": "the ground state's order (spins opposed in none of the Co–Co pairs at 3.29 Å, none at 4.18 Å and all at 7.34 Å)", "energy_meV_per_magnetic_atom": -0.8}, {"order": "parallel spins on Co", "energy_meV_per_magnetic_atom": 0}, {"order": "spins opposed in none of the Co–Co pairs at 3.29 Å, all at 4.18 Å and all at 7.34 Å", "energy_meV_per_magnetic_atom": 1.0}, {"order": "spins opposed in none of the Co–Co pairs at 3.29 Å, half at 4.18 Å and none at 7.34 Å", "energy_meV_per_magnetic_atom": 1.7}, {"order": "spins opposed in all of the Co–Co pairs at 3.29 Å, none at 4.18 Å and all at 7.34 Å (0.9 μB on Co)", "energy_meV_per_magnetic_atom": 75}]}, "ground_state": {"method": "r²SCAN", "program": "dft", "energy_above_hull_meV_per_atom": 83}, "notes_on_the_results": {"notes": ["By their coarse meshes of k-points, the list's energies can be several meV off.", "Spins are parallel out to 6.57 Å, and opposed in all of the Co–Co pairs at 7.35 Å and in none at 7.68 Å. The spins form (010) layers 1.7 to 7.3 Å apart, two up and two down.", "This is the lowest state found from 16 collinear starts. The list's distances and energies, per Co, are from rougher runs with fewer k-points, on the structure relaxed from parallel spins. With the two compared states relaxed and with the full k-points, this state lies 6.1 meV per Co below the state whose large Co spins are parallel. The list leaves out further states, from +1.8 up."]}}